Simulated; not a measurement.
{"formula": "MgTiZn2", "space_group": "P4/mmm", "property": "orbital make-up of the electronic states", "method": {"name": "r²SCAN, with Löwdin's projections of the states", "program": "our DFT code", "known_error": "In our tests on 61 crystals, our DFT code and VASP agreed within 0.05 eV on a centre and 1 point on a share nine times in ten, but another choice of orbitals often changes a share by 10 to 60% of itself, and typically moves a centre by 0.1 eV, or by 0.3 for an early metal's d and 0.7 for a metal's p."}, "notes": ["Our DFT code projects the states on free atoms' orbitals, made orthogonal by Löwdin's method, and our own script averages over energy, so counts and shares are approximate.", "A shell's centre is the mean energy of the middle 80% of its filled states, over all its element's atoms, and its marks are the means around their 10% and 90% points. Its count includes its share of the bonds, so a formally empty shell has one too.", "In our tests against measurement (in arXiv:1505.05245 and arXiv:2007.11150), r²SCAN put the d states of Zn and Cd 1.6 to 3.2 eV too high.", "Energies are from the Fermi level, and states are counted down to −17 eV. A shell may have gaps between its marks, so its centre is a mean and needn't be a level. Weight in a distant band can pull a mark far out, and the centre too.", "Densities of states are of both spins, and are converged to about 5%, except beside narrow peaks and in dips. Those at the Fermi level are averaged over about 0.1 eV, so beside a steep edge they take in its tail.", "The remaining notes are on the crystal's structure and ground state.", "r²SCAN can give a metal moments that are too large, or that the real one lacks, and can choose the wrong order."], "caution": "Some of these results are doubtful; see the notes after them.", "values": {"filled_shells": {"Ti 3d": {"electrons_per_atom": 3.3, "centre_eV": -1.59, "lower_mark_eV": -4.3, "upper_mark_eV": -0.4}, "Zn 3d": {"electrons_per_atom": 10.0, "centre_eV": -7.55, "lower_mark_eV": -7.8, "upper_mark_eV": -7.3}}, "states_at_the_fermi_level_per_eV_per_atom": 0.34, "mean_states_per_eV_per_atom_in_ranges_from_the_fermi_level": {"−1.5 to 0 eV": 0.51, "−0.3 to 0 eV": 0.36, "0 to 0.3 eV": 0.32, "0 to 1.5 eV": 0.57}, "shares_at_the_fermi_level_percent": {"Ti 3d": 59, "Zn 3d": 1, "the rest": 40}, "states_at_the_fermi_level_per_eV_per_atom_of_its_element": {"Ti 3d": 0.81, "Zn 3d": 0.008}}, "structure": {"cell": {"a": 2.957, "c": 7.391}, "sites": [["Mg", "1a", 0, 0, 0], ["Ti", "1b", 0, 0, 0.5], ["Zn", "2h", 0.5, 0.5, 0.2549]], "relaxed_in": "r²SCAN", "starting_structure": "a calculated one from the Alexandria database"}, "ground_state": {"method": "r²SCAN", "program": "our DFT code", "energy_above_hull_meV_per_atom": 47, "magnetic_order": "ferromagnetic", "kind_of_order_is_decided_in_this_method": false}, "notes_on_the_results": {"notes": ["Within 1.5 eV of the Fermi level the density of states, per eV and atom and averaged over about 0.1 eV, is highest (1.01) at the upper end of that range. Within 1.5 eV of the Fermi level it is lowest (0.32) at +0.20 eV.", "The rest of the states lies in shells that aren't named, such as most elements' outer s, or in no orbital, as between the atoms. At the Fermi level it is so large that the named shells are a poor description. Most metals' empty p shells aren't projected on, so their neighbours' counts and shares take in part of that weight.", "The remaining notes are on the crystal's structure and ground state.", "The magnetic order is undecided, since the lowest states are too close to rank with confidence."]}, "run_times": {"this_property": ["Our DFT code, r²SCAN single point with density of states, 2 runs (4 atoms, 720 k-points, 4,356-point k-mesh for the density of states, spin-polarised): 35 to 64 s each on 4 vCPUs (AMD EPYC)."]}}